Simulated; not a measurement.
{"formula": "Sr3Sc2O6", "space_group": "I4/mmm", "property": "infrared spectrum", "method": {"name": "r²SCAN, from the harmonic vibrations at Γ and the Born charges", "program": "dft", "known_error": "In our tests of r²SCAN on 200 measured infrared and Raman lines of 41 crystals, half of the frequencies were within 1.6% and nine in ten within 7%, soft ones worst, but no intensity was compared with a measurement."}, "notes": ["By symmetry, the optical modes are 4A1g + B1g + 5Eg, seen in Raman spectra alone; 4A2u + 5Eu, seen in infrared spectra alone; and B2u, seen in neither.", "Only a few kinds of bond are examined in naming a mode's motion, so it may also stretch others.", "The lines are at their harmonic, transverse frequencies. Stability away from Γ wasn't calculated. Intensities are areas, averaged over directions and for a mole of the formula as it's written. A relative one has the largest as 100, and is null where symmetry forbids the line. Brackets give the direction of the field that is absorbed. Only the main shares of the kinetic energy are given.", "The remaining notes are on the crystal's structure and ground state.", "The gap in r²SCAN is typically 20 to 30% too narrow, by our tests."], "caution": "Some of these results are doubtful; see the notes after them.", "values": {"infrared_active_lines": 9, "strongest_line_cm-1": 314, "its_intensity_km_per_mol": 2738, "total_intensity_km_per_mol": 9042, "highest_polar_longitudinal_frequency_cm-1": 732, "lines": [{"frequency_cm-1": 69, "symmetry": "Eg", "relative_intensity": null, "raman_active": true, "kinetic_energy": "Sr 89%"}, {"frequency_cm-1": 80, "symmetry": "Eu (⊥ c)", "relative_intensity": 27, "raman_active": false, "kinetic_energy": "Sr 67%, O 30%"}, {"frequency_cm-1": 130, "symmetry": "Eg", "relative_intensity": null, "raman_active": true, "kinetic_energy": "O 64%, Sc 34%"}, {"frequency_cm-1": 139, "symmetry": "Eu (⊥ c)", "relative_intensity": 13, "raman_active": false, "kinetic_energy": "Sr 52%, O 46%"}, {"frequency_cm-1": 158, "symmetry": "A2u (∥ c)", "relative_intensity": 16, "raman_active": false, "kinetic_energy": "Sr 57%, O 32%"}, {"frequency_cm-1": 173, "symmetry": "B2u", "relative_intensity": null, "raman_active": false, "kinetic_energy": "O 100%"}, {"frequency_cm-1": 182, "symmetry": "A1g", "relative_intensity": null, "raman_active": true, "kinetic_energy": "Sr 98%"}, {"frequency_cm-1": 196, "symmetry": "A2u (∥ c)", "relative_intensity": 11, "raman_active": false, "kinetic_energy": "Sr 78%"}, {"frequency_cm-1": 205, "symmetry": "A1g", "relative_intensity": null, "raman_active": true, "kinetic_energy": "Sc 62%, O 36%"}, {"frequency_cm-1": 215, "symmetry": "Eu (⊥ c)", "relative_intensity": 8, "raman_active": false, "kinetic_energy": "O 59%, Sr 21%, Sc 20%"}, {"frequency_cm-1": 232, "symmetry": "Eg", "relative_intensity": null, "raman_active": true, "kinetic_energy": "O 83%"}, {"frequency_cm-1": 253, "symmetry": "B1g", "relative_intensity": null, "raman_active": true, "kinetic_energy": "O 100%"}, {"frequency_cm-1": 314, "symmetry": "Eu (⊥ c)", "relative_intensity": 100, "raman_active": false, "kinetic_energy": "O 54%, Sc 45%"}, {"frequency_cm-1": 320, "symmetry": "Eg", "relative_intensity": null, "raman_active": true, "kinetic_energy": "O 58%, Sc 41%"}, {"frequency_cm-1": 400, "symmetry": "A2u (∥ c)", "relative_intensity": 24, "raman_active": false, "kinetic_energy": "Sc 48%, O 48%"}, {"frequency_cm-1": 440, "symmetry": "A1g", "relative_intensity": null, "raman_active": true, "kinetic_energy": "O 87%"}, {"frequency_cm-1": 528, "symmetry": "Eg", "relative_intensity": null, "raman_active": true, "kinetic_energy": "O 90%", "motion": "stretches Sc–O"}, {"frequency_cm-1": 532, "symmetry": "Eu (⊥ c)", "relative_intensity": 92, "raman_active": false, "kinetic_energy": "O 90%", "motion": "stretches Sc–O"}, {"frequency_cm-1": 643, "symmetry": "A2u (∥ c)", "relative_intensity": 40, "raman_active": false, "kinetic_energy": "O 86%", "motion": "stretches Sc–O"}, {"frequency_cm-1": 681, "symmetry": "A1g", "relative_intensity": null, "raman_active": true, "kinetic_energy": "O 77%, Sc 23%", "motion": "stretches Sc–O"}]}, "structure": {"cell": {"a": 4.056, "c": 20.066}, "sites": [["Sr", "2a", 0, 0, 0], ["Sr", "4e", 0, 0, 0.1811], ["Sc", "4e", 0, 0, 0.3986], ["O", "4e", 0, 0, 0.3013], ["O", "8g", 0, 0.5, 0.0826]], "relaxed_in": "r²SCAN", "starting_structure": "a calculated one, made by putting other elements into a structure from the Materials Project or the Crystallography Open Database and relaxing it with the learned potential PET-OMat"}, "ground_state": {"method": "r²SCAN", "program": "dft", "energy_above_hull_meV_per_atom": 35, "magnetic_order": "none"}, "notes_on_the_results": {"notes": ["The second strongest line, at 532 cm⁻¹, is 92% as strong as the strongest, so a small error could make them change places.", "The Born charges, as means over directions and each element's atoms, are 2.42 for Sr, 3.50 for Sc and −2.38 for O. A line's dipole needn't follow from the mean Born charges, since their principal values run from 2.55 to 3.98 for Sc and from −3.53 to −1.76 for O."]}, "run_times": {"this_property": ["r²SCAN DFPT Γ-point phonons, permittivity and Born charges with their ground state (11 atoms, 64 k-points, further k-points of its own for the field's response): 15 s on 16 vCPUs (AMD EPYC)."]}}